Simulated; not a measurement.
{"material": "amorphous Si₅₂Ca₄₈ oxide", "family": "silicate glasses and oxynitrides", "design": {"base": "Si", "second": "Ca", "second_percent": 48, "third": null, "third_percent": 0, "fourth": null, "fourth_percent": 0, "nitrogen": 0}, "nominal_atomic_percent": {"Ca": 19.05, "O": 60.32, "Si": 20.63}, "method": "One cell of this glass, which learned potentials quenched from the melt and DFT then relaxed. One cell's values scatter about the glass's. Springs kept the hot anions from pairing. So fast a quench leaves more disorder than a real glass has, and the composition may really crystallise or unmix. VASP then calculated the cells in r²SCAN+rVV10 at one k-point, without spin. A cell counts as relaxed if no force is over 0.15 eV/Å. A learned potential proposes how the ions follow a strain or a field, and directions in which it slides are pinned. That can leave one cell's modulus a fifth too high. The moduli are Voigt's averages, an upper bound. Neighbours are counted within 1.32 times the cation's usual distance to its three nearest anions, and their means are over the cations. The mean bond length averages each kind of bond's median. The formation energy is from the elements' crystals and molecules, whose runs had their own cutoff and k-meshes, with no correction. The electrons' responses are plain r²SCAN's. The spectrum is of independent electrons on a finer mesh, with the empty bands raised by HSE06's shift. Tauc's line is fitted where α is 30,000 to 200,000 per cm, and no gap is given where it ends well below the cells' lowest transitions. The index is at 633 nm, from ε∞ in a finite field, with that spectrum's dispersion.", "check_against_measurements": {"summary": "Against measurements on dense films and bulk glasses of oxides and oxynitrides, this method's mean error, and its root-mean-square error in a change, were: density 1% low and 5% (45 cases); Young's modulus 18% low and 21% (29 cases); index 1% high and 3% (34 cases); dielectric constant κ 3% low and 37% (76 cases); Tauc gap 13% low and 23% (31 cases, and 1 with no value). Over amorphous materials of all sorts, they were 1% high and 2% for 50 bond lengths, and 1% high and 13% for 53 coordination numbers. No formation energy or thermal conductivity was compared.", "properties": {"density": {"bar": "met", "least_change_taken_as_resolved": "12%"}, "Young's modulus": {"bar": "missed, with an error in a change of 21% (23% among films), against a bar of 11% and 64% for predicting no change", "least_change_taken_as_resolved": "26%"}, "refractive index": {"bar": "missed, with an error in a change of 4.1% among films, against a bar of 3.5% and 19% for predicting no change", "least_change_taken_as_resolved": "7%"}, "dielectric constant κ": {"bar": "missed, with an error in a change of 37% (45% among films), against a bar of 15% and 90% for predicting no change", "least_change_taken_as_resolved": "57%"}, "Tauc gap": {"bar": "missed, with an error in a change of 23%, against a bar of 9% and 39% for predicting no change", "least_change_taken_as_resolved": "26%"}, "mean bond length": {"bar": "missed, with an error in a change of 2.7% among films, against a bar of 2% and 22% for predicting no change", "least_change_taken_as_resolved": "4%"}, "mean coordination number": {"bar": "missed, with an error in a change of 13% (15% among films), against a bar of 10% and 69% for predicting no change", "least_change_taken_as_resolved": "17%"}}}, "atoms_in_the_cell": {"Ca": 19, "O": 61, "Si": 21}, "density_g_per_cm3": 2.766, "youngs_modulus_gpa": 71.981, "mean_coordination": 5.125, "mean_bond_length_angstrom": 2.078, "formation_energy_ev_per_atom": -3.209, "bulk_modulus_gpa": 59.93, "shear_modulus_gpa": 27.689, "failures": [], "structure_from_the_learned_potential": {"cubic_cell_side_angstrom": 11.187, "positions_angstrom": {"Ca": [[9.098, 7.242, 10.3], [3.927, 5.294, 8.323], [6.362, 0.934, 1.407], [4.787, 7.041, 10.989], [7.441, 4.069, 2.368], [0.341, 3.454, 3.489], [0.92, 8.533, 4.367], [7.528, 3.7, 7.422], [1.677, 8.946, 10.946], [8.654, 2.57, 10.65], [1.543, 10.913, 6.937], [9.373, 9.201, 7.32], [4.041, 9.129, 8.179], [7.297, 6.769, 6.17], [6.617, 0.33, 9.129], [0.184, 5.422, 6.627], [7.49, 7.331, 2.042], [4.009, 2.717, 10.874], [0.893, 1.24, 0.757]], "O": [[6.401, 9.551, 8.359], [3.839, 8.934, 3.66], [6.608, 3.006, 0.315], [7.431, 2.253, 5.479], [10.117, 9.96, 3.192], [4.835, 10.321, 1.608], [9.395, 9.456, 9.627], [10.591, 10.386, 0.634], [2.751, 2.843, 4.009], [6.614, 10.975, 5.429], [10.749, 3.329, 10.486], [0.096, 8.024, 6.57], [10.357, 0.762, 9.927], [8.102, 0.247, 11.042], [10.745, 5.639, 4.371], [3.653, 0.158, 8.136], [3.413, 4.357, 6.028], [2.86, 1.826, 6.466], [5.559, 8.558, 5.655], [8.002, 7.442, 8.17], [1.264, 4.619, 9.054], [4.976, 4.809, 10.378], [8.005, 5.841, 3.868], [0.145, 7.046, 8.995], [5.292, 7.201, 8.564], [9.555, 0.871, 4.715], [4.999, 4.203, 3.885], [1.903, 2.226, 10.129], [4.465, 2.367, 1.954], [11.108, 5.772, 11.125], [2.899, 8.795, 6.003], [2.403, 6.666, 10.437], [9.468, 4.08, 1.336], [8.974, 5.131, 6.259], [2.149, 6.593, 7.474], [8.126, 8.776, 5.42], [0.785, 8.578, 1.97], [1.678, 9.145, 8.519], [8.558, 1.765, 8.358], [0.73, 10.707, 4.86], [0.12, 1.242, 2.86], [5.568, 1.57, 7.05], [9.252, 3.507, 4.174], [2.525, 10.993, 0.462], [7.726, 1.825, 2.919], [0.917, 3.527, 5.703], [5.25, 7.641, 1.87], [4.149, 6.571, 4.869], [6.483, 9.356, 3.346], [4.998, 0.575, 10.724], [7.58, 4.398, 9.554], [9.368, 8.164, 1.279], [0.014, 2.434, 8.146], [3.971, 9.188, 10.533], [5.841, 5.048, 6.332], [5.029, 1.626, 4.425], [6.973, 5.558, 0.758], [10.474, 0.006, 7.384], [4.114, 2.928, 8.586], [0.986, 3.755, 1.412], [6.923, 7.922, 10.52]], "Si": [[6.113, 1.291, 5.552], [6.671, 8.046, 8.931], [8.543, 2.026, 4.262], [2.424, 3.125, 5.602], [6.521, 4.509, 10.787], [10.496, 9.171, 1.795], [9.247, 5.14, 4.641], [10.793, 0.13, 3.893], [0.793, 3.078, 9.426], [1.149, 7.81, 7.795], [4.05, 8.193, 5.102], [1.047, 6.022, 9.938], [4.039, 10.595, 0.134], [5.037, 9.031, 2.56], [10.092, 1.208, 8.328], [4.669, 5.072, 5.248], [3.987, 1.638, 7.68], [10.885, 4.295, 0.655], [6.783, 9.45, 4.962], [4.298, 2.741, 3.46], [9.492, 10.692, 10.612]]}}, "structure_relaxed_by_dft": {"cubic_cell_side_angstrom": 11.179, "positions_angstrom": {"Ca": [[9.082, 7.215, 10.292], [3.939, 5.289, 8.318], [6.372, 0.924, 1.399], [4.778, 7.032, 10.992], [7.439, 4.065, 2.367], [0.338, 3.469, 3.463], [0.923, 8.53, 4.348], [7.534, 3.704, 7.423], [1.667, 8.942, 10.925], [8.657, 2.562, 10.639], [1.546, 10.896, 6.925], [9.378, 9.181, 7.325], [4.038, 9.121, 8.187], [7.3, 6.766, 6.174], [6.595, 0.34, 9.114], [0.186, 5.418, 6.613], [7.483, 7.326, 2.042], [4.006, 2.728, 10.875], [0.877, 1.221, 0.751]], "O": [[6.398, 9.546, 8.36], [3.84, 8.934, 3.671], [6.619, 3.0, 0.306], [7.425, 2.264, 5.484], [10.1, 9.954, 3.186], [4.822, 10.325, 1.611], [9.393, 9.433, 9.623], [10.576, 10.382, 0.634], [2.746, 2.828, 3.999], [6.611, 10.97, 5.453], [10.741, 3.332, 10.467], [0.105, 8.022, 6.55], [10.339, 0.763, 9.916], [8.085, 0.239, 11.029], [10.742, 5.644, 4.357], [3.654, 0.154, 8.14], [3.407, 4.34, 6.02], [2.843, 1.821, 6.47], [5.567, 8.542, 5.648], [7.998, 7.428, 8.175], [1.262, 4.613, 9.037], [4.985, 4.808, 10.375], [7.99, 5.839, 3.87], [0.151, 7.048, 8.979], [5.286, 7.195, 8.566], [9.536, 0.866, 4.724], [4.995, 4.193, 3.885], [1.901, 2.214, 10.12], [4.48, 2.358, 1.948], [11.103, 5.769, 11.103], [2.899, 8.793, 6.02], [2.412, 6.663, 10.422], [9.481, 4.068, 1.352], [8.98, 5.13, 6.259], [2.156, 6.584, 7.47], [8.134, 8.769, 5.422], [0.783, 8.569, 1.962], [1.676, 9.144, 8.514], [8.549, 1.763, 8.343], [0.73, 10.701, 4.846], [0.084, 1.256, 2.847], [5.552, 1.589, 7.052], [9.246, 3.509, 4.167], [2.506, 10.976, 0.459], [7.708, 1.821, 2.922], [0.9, 3.519, 5.687], [5.248, 7.645, 1.877], [4.136, 6.563, 4.869], [6.477, 9.38, 3.35], [4.986, 0.58, 10.716], [7.598, 4.403, 9.546], [9.357, 8.152, 1.27], [0.018, 2.425, 8.129], [3.964, 9.178, 10.532], [5.838, 5.046, 6.335], [5.022, 1.616, 4.43], [6.988, 5.554, 0.76], [10.469, 11.167, 7.377], [4.089, 2.939, 8.586], [1.01, 3.754, 1.391], [6.918, 7.918, 10.527]], "Si": [[6.11, 1.298, 5.56], [6.667, 8.039, 8.934], [8.534, 2.03, 4.264], [2.411, 3.114, 5.592], [6.533, 4.508, 10.777], [10.481, 9.164, 1.79], [9.242, 5.14, 4.636], [10.774, 0.136, 3.89], [0.796, 3.071, 9.409], [1.157, 7.81, 7.776], [4.048, 8.185, 5.112], [1.054, 6.02, 9.918], [4.027, 10.592, 0.138], [5.032, 9.04, 2.567], [10.082, 1.202, 8.309], [4.665, 5.066, 5.249], [3.973, 1.641, 7.684], [10.888, 4.295, 0.647], [6.788, 9.451, 4.969], [4.298, 2.729, 3.456], [9.477, 10.678, 10.601]]}}, "run_times": ["melt and quench on the learned potential PET-MAD-S 1.6 (with VASP's single points, to correct its pressure), 4 runs (101 atoms): 5,262 to 8,154 s each on 4 vCPUs (AMD EPYC).", "r²SCAN+rVV10 relaxation in VASP, 6 runs (98 to 101 atoms): 262 to 722 s each on 16 vCPUs (AMD EPYC, Intel Xeon).", "r²SCAN response to a field in VASP, 4 runs (98 to 101 atoms): 833 to 2,798 s each on 16 vCPUs (AMD EPYC, Intel Xeon).", "r²SCAN+rVV10 force constants in VASP, 4 runs (98 to 101 atoms): 438 to 782 s each on 16 vCPUs (AMD EPYC, Intel Xeon).", "r²SCAN+rVV10 elastic constants in VASP, 6 runs (98 to 101 atoms): 718 to 1,155 s each on 16 vCPUs (AMD EPYC, Intel Xeon).", "HSE06 levels in VASP, 4 runs (98 to 101 atoms): 130 to 306 s each on 16 vCPUs (AMD EPYC, Intel Xeon).", "r²SCAN optical spectrum in VASP, 4 runs (98 to 101 atoms): 481 to 603 s each on 16 vCPUs (AMD EPYC, Intel Xeon).", "melt and quench on the learned potential PET-MAD-S 1.6, 2 runs (98 atoms): 3,573 to 4,563 s each on 4 vCPUs (AMD EPYC, Intel Xeon)."]}